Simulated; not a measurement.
{"formula": "Re6CoPd", "space_group": "P-6m2", "property": "electric field gradients and quadrupole couplings", "method": {"name": "r²SCAN", "program": "our DFT code", "known_error": "In our tests on 74 crystals, none a known magnet or with a U, 83 quadrupole couplings lay typically 10% from the measured ones, but small ones can be far off, and in four salts with nearly degenerate d orbitals Fe's Mössbauer splittings were mostly 1.6 to 3 times too large."}, "notes": ["The gradients are for atoms at rest. Vzz is the tensor's principal value of largest size. A coupling is the size of eQVzz/h, for the isotope's tabulated quadrupole moment Q (Stone, IAEA, INDC(NDS)-0833, 2021). A site's number counts its element's sites in the structure's order. The gradients are calculated with harder PAW data than usual, which can change the gradients at elements other than Re by about a tenth.", "Spin–orbit coupling is left out, which can move the gradients at and beside Re. In our tests it moved some heavy elements' by next to nothing, and Bi's in Bi₂Se₃ by over half.", "The gradient at Pd is what is left of large parts that cancel. In our repeats of gradients over 0.3 × 10²¹ V/m² that passed our other checks, our DFT code's and VASP's sizes differed by over a quarter at 3 of 36 sites of Pd and 12 of 55 of Pt.", "The gradients are those of the magnetic state, whose order, uneven filling of the orbitals or slight distortion can give a site a gradient or an asymmetry that the structure's symmetry forbids. Where it makes a site's atoms differ, the largest is given. An NQR line leaves out the hyperfine field of that order, which would split it.", "The remaining notes are on the crystal's structure and ground state.", "r²SCAN puts the magnetic metals Cr, Fe and Co too low in energy beside many of their compounds, so one that has been made can seem unstable, most of all where that element is among its competing phases."], "caution": "Some of these results are doubtful; see the notes after them.", "values": {"sites": {"Re1": {"Vzz_1e21_V_per_m2": -8.95, "asymmetry": 0.69, "Vzz_axis": "along c", "isotope": "187Re", "quadrupole_coupling_size_MHz": 420, "highest_NQR_line_MHz": 117}, "Re2": {"Vzz_1e21_V_per_m2": 14.5, "asymmetry": 0.57, "Vzz_axis": "at right angles to c (towards a neighbouring Pd)", "isotope": "187Re", "quadrupole_coupling_size_MHz": 681, "highest_NQR_line_MHz": 193}, "Co": {"Vzz_1e21_V_per_m2": null}, "Pd": {"Vzz_1e21_V_per_m2": -1.76, "asymmetry": 0.0, "isotope": "105Pd", "quadrupole_coupling_size_MHz": 28.0, "highest_NQR_line_MHz": 8.4}}}, "structure": {"cell": {"a": 5.45, "c": 4.367}, "sites": [["Re", "3j", 0.505, 0.495, 0], ["Re", "3k", 0.8316, 0.1684, 0.5], ["Co", "1a", 0, 0, 0], ["Pd", "1d", "1/3", "2/3", 0.5]], "relaxed_in": "r²SCAN", "starting_structure": "a calculated one from the Open Quantum Materials Database"}, "ground_state": {"method": "r²SCAN", "program": "our DFT code", "energy_above_hull_meV_per_atom": 18, "magnetic_order": "ferromagnetic", "kind_of_order_is_decided_in_this_method": false}, "notes_on_the_results": {"notes": ["In 10²¹ V/m², Vzz comes out as −0.19 (asymmetry 0.00) at Co. That isn't given as a value, since it changes much with the k-points.", "By Löwdin's projections, Re1's d orbitals hold 5.98 electrons, and dxy + dx²−y² − (dxz + dyz)/2 − dz² is −0.01, with z along the axis of Vzz; Re2's d orbitals hold 5.98 electrons, and dxy + dx²−y² − (dxz + dyz)/2 − dz² is +0.03, with z along the axis of Vzz. These counts move charge from anions to cations, so they compare only between sites with like neighbours, and to about 0.03 electron. A positive imbalance makes Vzz more positive, but uneven p orbitals, which aren't counted, often outweigh it.", "At Pd, a coarser mesh of k-points may change the gradient by up to a quarter, or by 0.04 × 10²¹ V/m² where it is small.", "The remaining notes are on the crystal's structure and ground state.", "The magnetic order is undecided, since the lowest states are too close to rank with confidence. DFT often gives a metal weak moments that the real one lacks, so this one's may not be real."]}, "run_times": {"this_property": ["Our DFT code, r²SCAN single point with electric field gradients, 2 runs (8 atoms, spin-polarised, 800 eV cutoff): 4.0 min (2,160 k-points) and 9.4 min (4,275 k-points) on 16 vCPUs (Intel Xeon).", "Our DFT code, r²SCAN single point (8 atoms, 891 k-points, spin-polarised): 4.5 min on 4 vCPUs (Intel Xeon).", "Together these used 3.9 vCPU-hours."]}}